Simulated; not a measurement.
{"formula": "SrFe2C2", "space_group": "I4/mmm", "property": "magnetocrystalline anisotropy and orbital moments", "method": {"name": "r²SCAN with spin–orbit coupling, in the projected form, by second variation, summed by tetrahedra", "program": "dft", "known_error": "On 20 ferromagnetic metals in our tests, given their measured structures and orders, it had the measured easy direction for 16 and the anisotropy constant within a factor of two for 10, but another order can reverse its sign. r²SCAN has no unique form for spins that can tilt. On 60 random magnets with small cells, in the DFT code but with smearing, older PAW data and coarser k-meshes, the spin–orbit part in its multicollinear form, which we trust less, differed from the projected form's by a median of 21%, and had the other sign for 6. In the projected form, second variation came within 10% of self-consistent runs for 56 of the 58 of those that had both."}, "notes": ["In the calculated order, spins are opposed in all of the Fe–Fe pairs at 2.49 Å and in none at 3.53 Å. The real crystal's pattern can be another.", "The anisotropy is for 0 K, and includes the dipolar energy. We haven't tested the orbital moments against measurements.", "The remaining notes are on the crystal's structure and ground state.", "r²SCAN puts the magnetic metals Cr, Fe and Co too low in energy beside many of their compounds, so one that has been made can seem unstable, most of all where that element is among its competing phases.", "r²SCAN can give a metal moments that are too large, or that the real one lacks, and can choose the wrong order."], "structure": {"cell": {"a": 3.527, "c": 10.436}, "sites": [["Sr", "2a", 0, 0, 0], ["Fe", "4d", 0, 0.5, 0.25], ["C", "4e", 0, 0, 0.323]], "relaxed_in": "r²SCAN", "starting_structure": "a calculated one, made by putting other elements into a structure from the Materials Project or the Crystallography Open Database and relaxing it with the learned potential PET-OMat"}, "values": {"anisotropy_constant_MJ_per_m3": 0.56, "anisotropy_energy_meV_per_magnetic_atom": 0.11, "easy_axis": "c", "direction_is_clear_of_the_k_point_error": true, "orbital_moments_μB": {"spins along c": {"Fe": 0.015}, "spins along a": {"Fe": 0.039}}}, "ground_state": {"method": "r²SCAN", "program": "dft", "energy_above_hull_meV_per_atom": 142, "magnetic_order": "antiferromagnetic"}, "notes_on_the_results": {"notes": ["Spin–orbit coupling is added to the collinear state by second variation. In r²SCAN the spin moments within atomic spheres are Fe ±1.35 μB.", "The easy axis is c. Spins at right angles to it, along a, cost 0.113 meV per magnetic atom more, so K = 0.56 MJ/m³, to within about 0.07 from the k-points and how they are summed.", "In meV per magnetic atom, the energy along a less that along c is made of +0.089 from spin–orbit coupling in second variation with smearing, +0.012 from removing the smearing and +0.012 from the dipolar fields between the atoms (without a sample's shape). Half the change in each element's spin–orbit energy is Sr +0.005, Fe +0.079, C +0.001. That splits what two elements cause together equally between them, and would add up to the first part if second order were exact.", "Orbital moments are means over a site's atoms, projected on orthogonalised (Löwdin) atomic orbitals, in second variation, and positive where parallel to the atom's spin.", "The dipolar part is summed over the spin density of the run without spin–orbit coupling. It leaves out each atom's field on itself, taking an atom to be all the points that lie nearest to it. With touching spheres as the atoms, it would be +0.013 meV per magnetic atom, in place of +0.012.", "In its projected form, r²SCAN sees the spin density only along the direction that is being tested, so a tilt of the spins away from that direction has no exchange field.", "The finest k-mesh has 4,608 points. The directions' energies are summed on it by tetrahedra, which have no smearing but converge more slowly with the k-mesh. The density, the spin and orbital moments and the elements' shares have a Gaussian smearing of 0.1 eV. The PAW data and the cutoff, of 561 eV, are the defaults of the DFT code."]}, "run_times": {"this_property": ["r²SCAN single point (5 atoms, 576 k-points, spin-polarised): 30 s on 4 vCPUs (Intel Xeon).", "NumPy and SciPy, dipolar sum over the spin density: 5 s on 4 vCPUs (Intel Xeon).", "r²SCAN single point with force-theorem magnetic anisotropy, continued from the converged state (5 atoms, 576 k-points, 4,608-point k-mesh for the non-self-consistent bands, spin-polarised): 4.2 min on 4 vCPUs (Intel Xeon).", "Together these used 19 vCPU-minutes."]}}